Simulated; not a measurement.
{"series": "Capture at the levels of N_O in wurtzite ZnO", "what_changes": "the charge", "about": "These values are gathered from the members' own records, and the series may have further members that aren't given here. A pair of members is compared in the methods that have both. The methods disagree on it if two put it in opposite orders, each by more than any stated margin, and it's otherwise too close to tell if one is within that margin. Signs are counted likewise. A percentage is null where the mean size is within the margin. Agreement between methods doesn't show that they're right.", "quantities": [{"quantity": "the level above the valence band, in eV", "methods_and_checks": ["DFT, in supercells of 120 to 224 sites, with the screened hybrid HSE06, r²SCAN with 1/ε∞ of exact exchange (DD-r²SCAN), the middle-range hybrid HISS and plain r²SCAN. Each has its own band edges and its own curves, along the line between the two charges' minima. A small v is a vacancy. HSE06's levels passed their lab check, missing 55 measured ones, mostly in Si, Ge and GaN, by 0.13 eV on average (10% of the gap), while HISS's and r²SCAN's failed it. HSE06's differences within a host missed by 0.14 eV, nearly their own mean size, its only three in oxides were about 0.4 eV too shallow, and no gate oxide or silicon nitride was checked."], "members": [{"member": "(+3/+2)", "note": "+2 is never the stable charge. It's outside the gap in r²SCAN.", "HSE06": 0.72, "DD-r²SCAN": 1.3, "HISS": 1.32, "r²SCAN": -0.11}, {"member": "(+1/0)", "note": "+1 is never the stable charge. It's outside the gap in r²SCAN.", "HSE06": 0.36, "DD-r²SCAN": 0.83, "HISS": 0.87, "r²SCAN": -0.1}, {"member": "(0/-1)", "note": "Its own record has further notes.", "HSE06": 1.4, "DD-r²SCAN": 1.94, "HISS": 1.99, "r²SCAN": 0.66}], "agreement": {"margin": 0.03, "all methods": {"on_each_member's_sign": {"disagree": 2}, "on_each_pair's_order": {"agree": 2, "disagree": 0}}, "DD-r²SCAN against HSE06": {"on_each_member's_sign": {"agree": 3, "disagree": 0}, "on_each_pair's_order": {"agree": 3, "disagree": 0}, "mean_difference": 0.53, "mean_absolute_difference_as_percent_of_the_mean_size": 64.1, "mean_absolute_difference_in_changes_between_members_as_percent_of_their_mean_size": 10.6}, "HISS against HSE06": {"on_each_member's_sign": {"agree": 3, "disagree": 0}, "on_each_pair's_order": {"agree": 3, "disagree": 0}, "mean_difference": 0.567, "mean_absolute_difference_as_percent_of_the_mean_size": 68.5, "mean_absolute_difference_in_changes_between_members_as_percent_of_their_mean_size": 8.7}, "r²SCAN against HSE06": {"on_each_member's_sign": {"disagree": 2}, "on_each_pair's_order": {"agree": 2, "disagree": 0}, "mean_difference": -0.677, "mean_absolute_difference_as_percent_of_the_mean_size": 81.9, "mean_absolute_difference_in_changes_between_members_as_percent_of_their_mean_size": 35.6}}}, {"quantity": "the mean of the two charges' relaxation energies, in eV", "methods_and_checks": ["DFT, in supercells of 120 to 224 sites, with the screened hybrid HSE06, r²SCAN with 1/ε∞ of exact exchange (DD-r²SCAN), the middle-range hybrid HISS and plain r²SCAN. Each has its own band edges and its own curves, along the line between the two charges' minima. A small v is a vacancy. These missed their lab check: 20 in HSE06, mostly in GaN, were too large by 0.17 eV on average (53% of their mean), as an offset and not a factor, though changes within a host were good to 28%."], "members": [{"member": "(+3/+2)", "note": "+2 is never the stable charge. r²SCAN's rests on an extended curve.", "HSE06": 1.27, "DD-r²SCAN": 1.35, "HISS": 1.44, "r²SCAN": 0.98}, {"member": "(+1/0)", "note": "+1 is never the stable charge. r²SCAN's rests on an extended curve.", "HSE06": 0.69, "DD-r²SCAN": 0.85, "HISS": 1.05, "r²SCAN": 0.28}, {"member": "(0/-1)", "note": "Its own record has further notes.", "HSE06": 0.71, "DD-r²SCAN": 0.81, "HISS": 0.92, "r²SCAN": 0.48}], "agreement": {"margin": 0.03, "all methods": {"on_each_member's_sign": {"agree": 3, "disagree": 0}, "on_each_pair's_order": {"agree": 2}}, "DD-r²SCAN against HSE06": {"on_each_member's_sign": {"agree": 3, "disagree": 0}, "on_each_pair's_order": {"agree": 2, "disagree": 0}, "mean_difference": 0.113, "mean_absolute_difference_as_percent_of_the_mean_size": 12.7, "mean_absolute_difference_in_changes_between_members_as_percent_of_their_mean_size": 13.8}, "HISS against HSE06": {"on_each_member's_sign": {"agree": 3, "disagree": 0}, "on_each_pair's_order": {"agree": 2, "disagree": 0}, "mean_difference": 0.247, "mean_absolute_difference_as_percent_of_the_mean_size": 27.7, "mean_absolute_difference_in_changes_between_members_as_percent_of_their_mean_size": 32.8}, "r²SCAN against HSE06": {"on_each_member's_sign": {"agree": 3, "disagree": 0}, "on_each_pair's_order": {"agree": 2, "disagree": 0}, "mean_absolute_difference_as_percent_of_the_mean_size": 34.8, "mean_absolute_difference_in_changes_between_members_as_percent_of_their_mean_size": 31.0}}}, {"quantity": "the classical barrier to capturing an electron, in eV, where the level is in the gap and the curves give one under 2.5", "methods_and_checks": ["DFT, in supercells of 120 to 224 sites, with the screened hybrid HSE06, r²SCAN with 1/ε∞ of exact exchange (DD-r²SCAN), the middle-range hybrid HISS and plain r²SCAN. Each has its own band edges and its own curves, along the line between the two charges' minima. A small v is a vacancy. These missed their lab check: half of 16 in HSE06 were 0.12 to 2.3 eV where the measured activation energy is under 0.09, so a high one doesn't show that the real capture is slow."], "members": [{"member": "(+3/+2)", "note": "+2 is never the stable charge. HSE06's, DD-r²SCAN's and HISS's rest on an extended curve.", "HSE06": 0.04, "DD-r²SCAN": 0.07, "HISS": 0.07}, {"member": "(+1/0)", "note": "+1 is never the stable charge. HSE06's, DD-r²SCAN's and HISS's rest on an extended curve."}, {"member": "(0/-1)", "note": "Its own record has further notes.", "HSE06": 0.05, "DD-r²SCAN": 0.07, "HISS": 0.05, "r²SCAN": 0.0}]}, {"quantity": "the classical barrier to capturing a hole, in eV, where the level is in the gap and the curves give one under 2.5", "methods_and_checks": ["DFT, in supercells of 120 to 224 sites, with the screened hybrid HSE06, r²SCAN with 1/ε∞ of exact exchange (DD-r²SCAN), the middle-range hybrid HISS and plain r²SCAN. Each has its own band edges and its own curves, along the line between the two charges' minima. A small v is a vacancy. These missed their lab check: half of 16 in HSE06 were 0.12 to 2.3 eV where the measured activation energy is under 0.09, so a high one doesn't show that the real capture is slow."], "members": [{"member": "(+3/+2)", "note": "+2 is never the stable charge.", "HSE06": 0.05, "DD-r²SCAN": 0.0, "HISS": 0.0}, {"member": "(+1/0)", "note": "+1 is never the stable charge. DD-r²SCAN's rests on an extended curve.", "HSE06": 0.03, "DD-r²SCAN": 0.01, "HISS": 0.0}, {"member": "(0/-1)", "note": "Its own record has further notes. HSE06's, DD-r²SCAN's, HISS's and r²SCAN's rest on an extended curve.", "r²SCAN": 0.04}]}]}